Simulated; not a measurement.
{"formula": "NaInGe2Cl8", "space_group": "P-1", "property": "electric field gradients and quadrupole couplings", "method": {"name": "r²SCAN+rVV10", "program": "dft", "known_error": "In our tests on 74 crystals, 83 quadrupole couplings of various elements lay typically 10% from the measured ones, and within 25% four times in five, though small ones can be far off."}, "notes": ["The gradients are for atoms at rest. Vzz is the tensor's principal value of largest size. A coupling is the size of eQVzz/h, for the isotope's tabulated quadrupole moment Q (Stone, IAEA, INDC(NDS)-0833, 2021). A site's number counts its element's sites in the structure's order.", "Spin–orbit coupling is left out, which can move the gradients at and beside In. In our tests it moved some heavy elements' by next to nothing, and Bi's in Bi₂Se₃ by over half.", "The remaining notes are on the crystal's structure and ground state.", "The gap of a halide in r²SCAN+rVV10 is typically 25 to 35% too narrow, by our tests."], "caution": "Some of these results are doubtful; see the notes after them.", "values": {"sites": {"Na": {"Vzz_1e21_V_per_m2": -0.67, "asymmetry": 0.36, "isotope": "23Na", "quadrupole_coupling_size_MHz": 1.69, "highest_NQR_line_MHz": 0.865}, "In": {"Vzz_1e21_V_per_m2": -10.5, "asymmetry": 0.27, "isotope": "115In", "quadrupole_coupling_size_MHz": 196, "highest_NQR_line_MHz": 32.4}, "Ge": {"Vzz_1e21_V_per_m2": -11.6, "asymmetry": 0.21, "isotope": "73Ge", "quadrupole_coupling_size_MHz": 55.2, "highest_NQR_line_MHz": 9.16}, "Cl1": {"Vzz_1e21_V_per_m2": 15.5, "asymmetry": 0.33, "Vzz_axis": "towards a neighbouring In", "isotope": "35Cl", "quadrupole_coupling_size_MHz": 30.6, "highest_NQR_line_MHz": 15.6}, "Cl2": {"Vzz_1e21_V_per_m2": 15.4, "asymmetry": 0.46, "Vzz_axis": "at 21° to its shortest bond (to Ge)", "isotope": "35Cl", "quadrupole_coupling_size_MHz": 30.4, "highest_NQR_line_MHz": 15.7}, "Cl3": {"Vzz_1e21_V_per_m2": 14.1, "asymmetry": 0.34, "Vzz_axis": "towards a neighbouring Ge", "isotope": "35Cl", "quadrupole_coupling_size_MHz": 27.9, "highest_NQR_line_MHz": 14.2}, "Cl4": {"Vzz_1e21_V_per_m2": 11.3, "asymmetry": 0.87, "Vzz_axis": "at 26° to its shortest bond (to Ge)", "isotope": "35Cl", "quadrupole_coupling_size_MHz": 22.2, "highest_NQR_line_MHz": 12.4}}}, "structure": {"cell": {"a": 5.904, "b": 6.812, "c": 7.87, "alpha": 92.45, "beta": 93.87, "gamma": 92.82}, "sites": [["Na", "1a", 0, 0, 0], ["In", "1b", 0, 0, 0.5], ["Ge", "2i", 0.4806, 0.5741, 0.2529], ["Cl", "2i", 0.2142, 0.1733, 0.2908], ["Cl", "2i", 0.2156, 0.6866, 0.4567], ["Cl", "2i", 0.259, 0.6528, 0.018], ["Cl", "2i", 0.2936, 0.1079, 0.7522]], "relaxed_in": "r²SCAN+rVV10", "starting_structure": "a calculated one from the Alexandria database"}, "ground_state": {"method": "r²SCAN+rVV10", "program": "dft", "energy_above_hull_meV_per_atom": 40, "magnetic_order": "none"}, "notes_on_the_results": {"notes": ["By Löwdin's projections, Cl1's p orbital along the axis of Vzz holds 1.65 electrons, and the two across it 1.93 each on average; Cl2's p orbital along the axis of Vzz holds 1.59 electrons, and the two across it 1.89 each on average; Cl3's p orbital along the axis of Vzz holds 1.61 electrons, and the two across it 1.90 each on average. These counts move charge from anions to cations, so they compare only between sites with like neighbours, and to about 0.03 electron. In our tests such counts followed large changes of a gradient, but not always those of about 10%.", "Where the asymmetry is near 1, Vzz's sign and axis say little."]}, "run_times": {"this_property": ["r²SCAN+rVV10 single point with electric field gradients (12 atoms, 126 k-points): 15 s on 16 vCPUs (Intel Xeon).", "r²SCAN+rVV10 single point (12 atoms, 126 k-points): 18 s on 16 vCPUs (Intel Xeon).", "Together these used 8.8 vCPU-minutes."]}}